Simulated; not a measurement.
{"formula": "Bi3B5O12", "space_group": "Pnma", "property": "point defect", "of": {"defect": "Be on B's site", "site": ["B", "4c", 0.4352, 0.25, 0.6109]}, "method": {"name": "HSE06 supercell at one k-point, with the atoms held where r²SCAN+rVV10 left them after a search in PBEsol, and corrected for its size", "program": "VASP 6.6.1, with our DFT code for the band gap and the permittivities, and pydefect 0.10.1 for the correction", "known_error": "Only two deep acceptors' levels were checked, which were 0.06 and 0.13 eV deeper than measured; it binds localised holes less deeply than our study in r²SCAN, by up to 2 eV in the widest gaps."}, "notes": ["Only the nearest neighbours are listed, so longer bonds may be left out.", "In such a compound of Bi, HSE06's gap may be too wide as well as too narrow, and the levels' depths err with it.", "The remaining notes are on the crystal's structure and ground state.", "Without spin–orbit coupling, a wide gap in r²SCAN+rVV10 of an oxide of Bi is typically within about 10% of the measured edge of absorption.", "With spin–orbit coupling a gap in r²SCAN+rVV10 is usually too narrow, so it needn't be nearer the real one than the gap without."], "caution": "Some of these results are doubtful; see the notes after them.", "values": {"host_band_gap_eV": 4.7, "stable_charges": [0, -1], "further_charges_may_be_stable": true, "transition_levels": [{"charges": "0/-1", "above_valence_band_eV": 0.76, "below_conduction_band_eV": 3.93}]}, "structure": {"cell": {"a": 6.524, "b": 7.714, "c": 18.446}, "sites": [["Bi", "4c", 0.0374, 0.25, 0.1857], ["Bi", "8d", 0.0136, 0.5149, 0.5968], ["B", "4c", 0.2043, 0.25, 0.9888], ["B", "4c", 0.3315, 0.25, 0.4812], ["B", "4c", 0.4352, 0.25, 0.6109], ["B", "8d", 0.1285, 0.5954, 0.2313], ["O", "4c", 0.0291, 0.25, 0.0405], ["O", "4c", 0.1378, 0.25, 0.9141], ["O", "4c", 0.1849, 0.25, 0.4265], ["O", "4c", 0.276, 0.25, 0.5532], ["O", "4c", 0.3399, 0.25, 0.1476], ["O", "4c", 0.3789, 0.25, 0.7692], ["O", "8d", 0.1126, 0.5932, 0.1569], ["O", "8d", 0.1488, 0.057, 0.2666], ["O", "8d", 0.1739, 0.5914, 0.5011]], "relaxed_in": "r²SCAN+rVV10", "starting_structure": "a calculated one from the Materials Project"}, "ground_state": {"method": "r²SCAN+rVV10", "program": "our DFT code", "energy_above_hull_meV_per_atom": 16, "magnetic_order": "none"}, "notes_on_the_results": {"notes": ["Charges from +1 to −1 were calculated, in a supercell of 160 atoms whose images lie 10.1 Å apart. There, at one mean-value k-point, away from Γ, VASP relaxed eleven defect structures with PBEsol, and then, with r²SCAN+rVV10, the best at each charge that the defect held. A relaxation stops, often at its first step in the second functional, once it is predicted to gain under 4 meV more in the first or 8 meV in the second, and that gain is counted. One that runs out of steps may have up to 50 meV left. The size correction (after Kumagai and Oba) uses a static permittivity of 9.3 to 16.3 by axis. Of three sites it is on the one that is lowest at a charge of −1, by 0.25 and 0.68 eV in PBEsol. Its other charges were started only there, and on another site its levels may differ. Of the four sites that B has, only three were calculated.", "VASP then ran HSE06 on two of the defect's structures and on the perfect cell, with the atoms held. Those are the states that were stable in r²SCAN or might become so, and the hybrid hasn't tested any other charge. The valence-band top is the perfect cell's highest level, moved by r²SCAN's step from its k-point to the true top, and the gap of 4.7 eV is HSE06's by our DFT code. These values leave out spin–orbit coupling, which narrows the ground state's gap by 0.42 eV.", "As the Fermi level rises through the gap, the defect's charge goes from 0 to −1. (0/−1) lies 0.76 eV above the valence-band top and 3.93 eV below the conduction-band bottom. No positive state was found to be stable in the gap (but no starting structure put a second hole into the first one's distortion).", "Counting from the valence-band top, the study from r²SCAN+rVV10's energies, in the same gap, has (0/−1) at 1.31 eV. That study's energy at a charge of 0 isn't plain r²SCAN's, whose self-interaction tends to spread a carrier. The trapped hole's energy is taken from its orbital, as calculated in the same structure without that carrier.", "At a charge of −1, it has 4 O at 1.54 to 1.66 Å, where B had 4 O at 1.40 to 1.51 Å. At a charge of 0, with one unpaired electron and 74% of the atoms' spin on one O, it has 4 O at 1.61 Å, where B had 4 O at 1.40 to 1.51 Å.", "With self-interaction taken out, the study in r²SCAN traps a hole 1.31 eV from the valence-band top, at a charge of 0. Methods can differ by half an eV or more on such a carrier, even on one structure.", "The remaining notes are on the crystal's structure and ground state.", "The ground state's band edges weren't searched for again with spin–orbit coupling, so its gap with that may be too wide."]}, "run_times": {"this_property": ["Our DFT code, r²SCAN single point, 2 runs (80 atoms): 17 s (12 k-points) and 36 s (48 k-points) on 16 vCPUs (AMD EPYC).", "Our DFT code, r²SCAN single point with band energies, 3 runs (80 atoms, 12 k-points): from 23 s (bands at 7 k-points) to 51 s (bands at 22 k-points) on 16 vCPUs, summing to 1.7 min.", "Our DFT code, HSE06 single point with band energies (80 atoms, 9 k-points, bands at 5 k-points): 8.7 min on 32 vCPUs (AMD EPYC).", "Our DFT code, r²SCAN single point with band energies (80 atoms, 30 k-points, bands at 4 k-points): 28 s on 16 vCPUs (Intel Xeon Platinum 8375C).", "Our DFT code, r²SCAN DFPT Γ-point phonons, permittivity and Born charges with their ground state (80 atoms, 12 k-points, further k-points of its own for the field's response): 4.8 min on 16 vCPUs (AMD EPYC).", "pydefect, finite-size charge corrections, 18 runs: 2 to 13 s each on 4 vCPUs, summing to 75 s.", "Its runs, timed or not, include those on the perfect crystal, and the semilocal search for the defect's structures."]}}